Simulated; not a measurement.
{"formula": "Pb3S2Cl2", "space_group": "C2/m", "property": "spin–orbit splittings at the band edges", "method": {"name": "r²SCAN with spin–orbit coupling", "program": "dft", "known_error": "In our tests on 11 semiconductors with no atom heavier than tellurium, r²SCAN's split-off energies were typically 5% under the measured ones (in Carrier and Wei, arXiv:cond-mat/0403409), while its gaps are usually too narrow, and its spin splittings have had only one test against measurement (Sakano et al., arXiv:1205.3005)."}, "notes": ["The bands, and so the gap, were made self-consistent with spin–orbit coupling, with no atom moved.", "The crystal has an inversion, which with time reversal keeps every level twofold, so no band's spins are split.", "The ground state's gap with the coupling is from another run, whose band edges were sought in another way.", "Coordinates of k are in the reciprocal axes of the conventional cell.", "The remaining notes are on the crystal's structure and ground state.", "Without spin–orbit coupling, the gap in r²SCAN+rVV10 of a compound of Pb, Bi or Po can be far wider than the real one, as it is in PbTe and Bi₂Te₃.", "With spin–orbit coupling a gap in r²SCAN+rVV10 is usually too narrow, so it needn't be nearer the real one than the gap without."], "values": {"r²SCAN_gap_without_the_coupling_eV": 1.9, "r²SCAN_gap_with_the_coupling_eV": 1.56, "valence_top_at": "zone-boundary point k = (1, 0, 0)", "conduction_bottom_at": "zone-boundary point k = (1, 0, −0.5)", "valence_spin_splitting_meV": 0, "valence_spin_splitting_coefficient_α_eV_Å": 0, "conduction_spin_splitting_meV": 0, "conduction_spin_splitting_coefficient_α_eV_Å": 0}, "structure": {"cell": {"a": 13.223, "b": 4.172, "c": 8.412, "beta": 107.97}, "sites": [["Pb", "2a", 0, 0, 0], ["Pb", "4i", 0.2209, 0, 0.6888], ["S", "4i", 0.1486, 0, 0.3351], ["Cl", "4i", 0.3695, 0, 0.0739]], "relaxed_in": "r²SCAN+rVV10", "starting_structure": "a calculated one from the Alexandria database"}, "ground_state": {"method": "r²SCAN+rVV10", "program": "dft", "energy_above_hull_meV_per_atom": 86, "magnetic_order": "none"}, "notes_on_the_results": {"notes": ["Without the coupling, neither edge is a threefold level that lies clear of the other bands, so no split-off energy is given."]}, "run_times": {"this_property": ["r²SCAN single point, 2 runs (7 atoms): 8 s (60 k-points) and 19 s (200 k-points) on 4 vCPUs (Intel Xeon).", "r²SCAN single point with band energies, 2 runs (7 atoms, 60 k-points): 9 s (bands at 5 k-points) and 22 s (bands at 97 k-points) on 4 vCPUs (Intel Xeon).", "r²SCAN+SOC single point with band energies (7 atoms, 60 k-points, with a search for the band edges over many further k-points): 11 s on 16 vCPUs (Intel Xeon).", "Together these used 6.8 vCPU-minutes."]}}